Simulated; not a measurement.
{"formula": "Mg2SiO4", "space_group": "Fd-3m", "property": "Raman spectrum", "method": {"name": "harmonic modes at Γ, from force constants, Born charges and Raman tensors by perturbation theory in r²SCAN, with Placzek's formula for a powder's areas at 532 nm and 300 K, off resonance", "program": "The DFT code, with our own scripts for the modes, their symmetries and their areas", "known_error": "In our tests on 40 insulators, half of 110 measured Raman lines were met within 1.4%, and nine in ten within 7%; the line of largest area was the one that is measured strongest in 8 of 10 crystals (whose spectra we took from memory), and no efficiency was set against a measured one."}, "notes": ["Strongest means of largest area. Widths aren't calculated, and a narrow line may stand taller.", "Only a few kinds of bond are examined in naming a mode's motion, so it may also stretch others.", "The remaining notes are on the crystal's structure and ground state.", "A real form can lie above another if it is made at high pressure or temperature. DFT can also misrank two forms, as r²SCAN puts rutile above anatase, and hcp Co above bcc.", "The gap in r²SCAN is typically 20 to 30% too narrow, by our tests."], "caution": "Some of these results are doubtful; see the notes after them.", "values": {"lines_allowed_by_symmetry": 5, "strongest_line_cm-1": 833, "strongest_line_percent_of_area": 54, "strongest_line_efficiency_1e-9_per_cm_per_sr": 17, "total_efficiency_1e-9_per_cm_per_sr": 32, "lines": [{"frequency_cm-1": 308, "symmetry": "T2g", "area_percent_of_strongest": "<1", "kinetic_energy_and_motion": "O 58%, Si 42%; shifts SiO₄ groups"}, {"frequency_cm-1": 377, "symmetry": "Eg", "area_percent_of_strongest": 3, "kinetic_energy_and_motion": "O 100%; bends SiO₄ groups"}, {"frequency_cm-1": 601, "symmetry": "T2g", "area_percent_of_strongest": "<1", "kinetic_energy_and_motion": "O 87%; bends SiO₄ groups"}, {"frequency_cm-1": 804, "symmetry": "T2g", "area_percent_of_strongest": 81, "kinetic_energy_and_motion": "O 55%, Si 45%; stretches Si–O antisymmetrically"}, {"frequency_cm-1": 833, "symmetry": "A1g", "area_percent_of_strongest": 100, "kinetic_energy_and_motion": "O 100%; stretches Si–O symmetrically"}], "optical_modes_by_where_symmetry_allows_them": {"Raman": "A1g + Eg + 3T2g", "infrared": "4T1u", "neither Raman nor infrared": "2A2u + 2Eu + T1g + 2T2u"}, "mean_electronic_permittivity": 2.9}, "structure": {"origin_choice": 2, "cell": {"a": 8.061}, "sites": [["Mg", "16c", 0, 0, 0], ["Si", "8b", 0.375, 0.375, 0.375], ["O", "32e", 0.2558, 0.2558, 0.2558]], "relaxed_in": "r²SCAN", "starting_structure": "a calculated one from the Materials Project"}, "ground_state": {"method": "r²SCAN", "program": "dft", "energy_above_hull_meV_per_atom": 55, "magnetic_order": "none"}, "notes_on_the_results": {"notes": ["The line at 804 cm⁻¹ is 81% as strong as the strongest, so a small error could make them change places.", "In the vibration at 833 cm⁻¹, with the largest move of an atom taken as 0.1 Å, the first-order changes of length include +0.10 Å for Si–O (1.66 Å long) and −0.06 Å for Mg–O (2.06 Å long).", "A separate calculation of its harmonic spectrum, by frozen waves, found no imaginary mode at its own wavevectors.", "The remaining notes are on the crystal's structure and ground state.", "The crystal lies 55 meV per atom above another structure of this formula, a measured one (COD 9014297) in space group Pnma."]}, "run_times": {"this_property": ["r²SCAN DFPT Γ-point phonons, permittivity and Born charges with their ground state (14 atoms, 4×4×4 k-mesh, further k-points of its own for the field's response): 22 s on 4 vCPUs (AMD EPYC 9R45).", "r²SCAN DFPT Raman tensors and χ⁽²⁾ with their ground state (14 atoms, 3×3×3 k-mesh, 4×4×4 k-mesh for the density and further k-points of its own for the field's response): 11 s on 16 vCPUs (AMD EPYC).", "Together these used 4.4 vCPU-minutes."]}}